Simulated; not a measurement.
{"reaction": "SiMe3Cl + H2O → SiMe2Cl(OH) + CH4", "what": "Exchange of Me in chlorotrimethylsilane with H2O, in the gas", "ligands": {"Me": "methyl", "OH": "hydroxo"}, "about": "Each species is calculated as one uncharged molecule in vacuum, in its lowest form found, whatever its form in a real solid, liquid or vapour. Molecules are chosen to fill series, and some have never been made.", "series": ["Exchange of Me in SiMe3Z with H2O, in the gas", "Exchange of Me in SiMe3Cl with a co-reactant, in the gas"], "method": {"program": "The DFT code, in Gaussian basis sets, with all electrons and scalar relativity (X2C).", "structures": "Shapes, conformers and spins were searched with the learned potential OrbMol-v2. The lowest few of each spin were then relaxed in PBE0-D3(BJ), which also gave the harmonic vibrations. That used x2c-TZVPPall on C and H, and the energies' basis on other atoms.", "energies": "Single points on those structures, each with a search for lower electronic states, in x2c-TZVPPall (quadruple zeta from K on) with added diffuse functions, and with no counterpoise correction. Open shells are unrestricted, and so is a singlet where that lowers it. Each species has the spin that is lowest in ωB97M-V, which is the main method. ωB97M(2) is a double hybrid.", "CCSD(T)": "On restricted Hartree–Fock orbitals, in x2c-TZVPPall, plus MP2's change on going to x2c-QZVPPall with added diffuse functions. Hf to Hg instead have cc-pwCVTZ-PP and cc-pwCVQZ-PP, with core potentials. The valence is correlated, with any shells just under it, and the rest is frozen. It isn't extrapolated to a complete basis.", "thermal_terms": "An ideal gas at 1 bar, of rigid rotors with PBE0-D3(BJ)'s unscaled harmonic vibrations. The entropy of modes under about 100 cm⁻¹ is damped by Grimme's formula. Only one conformer counts, so entropies and free energies of floppy molecules are rough. All the methods share these terms, and the spin–orbit shift.", "charges_and_bond_orders": "Intrinsic charges and spin populations come from the DFT code's own form of intrinsic atomic orbitals, and bond orders are Wiberg–Mayer indices in similar orbitals.", "spin_orbit_coupling": "Only degenerate radicals' first-order lowering is counted, from their PBE0 orbitals, or for a free atom from the DFT code's built-in PBE atom."}, "check_against_measurements": "On 30 measured exchange enthalpies (nearly all the mean, per ligand, of replacing all of a centre's halides, methyls or hydrides with HF or water), ωB97M-V is off by a mean of 5 kJ/mol (11%), and passes the marks that were set beforehand. Its changes between like molecules are 19% off, and 58 of the 58 clear ones have the right sign. The other methods' mean errors are PBE0-D3(BJ) 15% on 32, r²SCAN-D4 10% on 32, ωB97M(2) 9.7%, CCSD(T) 7.6%. Cases that the two ωB97M functionals were probably fitted to don't count for those.", "check_of_the_search": "Of 139 random reactions that were searched again, with 2.5 times the effort and other random starts, 0 of 263 species and 2 of 32 saddles came out over 4 kJ/mol lower. The largest fall in a barrier was 41 kJ/mol (13%). The reaction enthalpies moved by a mean of 0.1 kJ/mol (0.04%). That leaves out 1 whose repeat hadn't ended.", "products_less_reactants": {"enthalpy_at_298_K_kJ_per_mol": {"ωB97M-V": -103.6, "PBE0-D3(BJ)": -96.9, "r²SCAN-D4": -107.7, "ωB97M(2)": -104.2, "CCSD(T)": -104.6}, "agreement": "The 5 values agree on its sign. They span 11 kJ/mol, or 10% of ωB97M-V's.", "its_parts_kJ_per_mol": {"ωB97M-V electronic energy": -104.4, "spin–orbit shift": 0.0, "PBE0-D3(BJ) zero-point energy": 1.8, "heating to 298 K": -1.0}, "PBE0-D3(BJ)_entropy_at_298_K_J_per_mol_K": 5, "ωB97M-V_Gibbs_energy_at_1_bar_kJ_per_mol": {"298 K": -105, "500 K": -106, "700 K": -106}, "D3(BJ)_dispersion's_part_of_PBE0's_value_kJ_per_mol": 3.5}, "barrier": {"path": "One step, in the reactant's spin, in which one molecule of the co-reactant binds to the centre, and passes a hydrogen to the leaving ligand's donor atom. No other mechanism was searched, and one may be faster. Any complex of the two reactants isn't calculated here. Where a Lewis acid meets a base such as NH3 or H2O, the barrier from their complex can be higher by 100 kJ/mol or more.", "search": "It's the lowest found in 16 tries with the learned potential OrbMol-v2, refined in PBE0-D3(BJ). Only the potential's own saddle, which lies close by, was followed downhill to both sides.", "check_against_measurements": "This kind of step is unchecked, as the check had no such case. A check on 9 measured activation energies (of β-hydride elimination from alkyls of B, Al and Ga, and of the decay of SiH4, Si2H6 and GeH4) missed its marks, as only 5 gave a saddle in PBE0. With ωB97M-V added for such saddles, 9 of the same cases give one, and ωB97M-V is off by a mean of 10 kJ/mol (6.3%), and most on Si2H6, whose saddle lies under its products. Its changes between like molecules are 83% off, and too few are clear for a verdict.", "from_the_separate_reactants_to_the_saddle_without_tunnelling": {"enthalpy_at_298_K_kJ_per_mol": {"ωB97M-V": 181.5, "PBE0-D3(BJ)": 173.5, "r²SCAN-D4": 166.4, "ωB97M(2)": 189.4, "CCSD(T)": 191.4}, "agreement": "The 5 values agree on its sign. They span 25 kJ/mol, or 14% of ωB97M-V's.", "its_parts_kJ_per_mol": {"ωB97M-V electronic energy": 188.9, "spin–orbit shift": 0.0, "PBE0-D3(BJ) zero-point energy": -1.7, "heating to 298 K": -5.6}, "PBE0-D3(BJ)_entropy_at_298_K_J_per_mol_K": -145, "ωB97M-V_Gibbs_energy_at_1_bar_kJ_per_mol": {"298 K": 225, "500 K": 256, "700 K": 286}, "D3(BJ)_dispersion's_part_of_PBE0's_value_kJ_per_mol": -8.8}, "saddle_in_PBE0-D3(BJ)": {"imaginary_wavenumber_cm⁻¹": 1100, "breaking": [{"bond": "O–H", "length_Å": 1.297, "order": 0.31}, {"bond": "Si–C", "length_Å": 2.19, "order": 0.41}], "forming": [{"bond": "C–H", "length_Å": 1.301, "order": 0.44}, {"bond": "Si–O", "length_Å": 1.897, "order": 0.41}], "moving_hydrogen's_intrinsic_charge_e": 0.32, "centre's_intrinsic_charge_e": 1.33, "atoms_Å": "Si 0.000 0.000 0.000; C 1.657 -0.650 0.535; H 2.263 0.158 0.946; H 1.543 -1.455 1.258; H 2.186 -1.054 -0.332; C -1.187 0.895 1.131; H -0.715 1.764 1.594; H -2.054 1.239 0.561; H -1.556 0.225 1.906; C -0.409 -0.112 -2.149; H -1.486 -0.246 -2.113; H -0.180 0.522 -3.021; H 0.092 -1.061 -2.313; Cl -1.065 -1.908 0.057; O 0.758 1.611 -0.653; H 0.159 0.897 -1.555; H 0.284 2.405 -0.402"}}, "rates": {"method": "Transition-state theory for this one path, with no tunnelling or recrossing, for a free precursor molecule in 100 Pa of the co-reactant. It's capped where the step or its reverse would outrun the collisions of hard spheres 5 Å across. Where the two bind by over about 90 kJ/mol, most of the precursor can be held as their complex, and reacts more slowly than this. It's the forward rate alone, in the high-pressure limit, so a small molecule at a reactor's pressure can be far slower, and a surface far faster. The rates aren't checked against measurements, and an error of 10 kJ/mol changes one 8-fold at 300 °C. The methods share their entropies, whose error can be tenfold too, and isn't in the spread.", "200 °C": {"log10_of_the_rate_per_s": {"ωB97M-V": -17.8, "PBE0-D3(BJ)": -16.9, "r²SCAN-D4": -16.1, "ωB97M(2)": -18.6, "CCSD(T)": -18.9}, "spread_across_methods_in_powers_of_ten": 2.8, "in_ωB97M-V": {"set_by": "the saddle", "ΔH_kJ_per_mol": 182, "log10_of_the_prefactor_of_exp(−ΔH/RT)_per_s": 2.3}}, "300 °C": {"log10_of_the_rate_per_s": {"ωB97M-V": -14.2, "PBE0-D3(BJ)": -13.5, "r²SCAN-D4": -12.9, "ωB97M(2)": -15.0, "CCSD(T)": -15.1}, "spread_across_methods_in_powers_of_ten": 2.3, "in_ωB97M-V": {"set_by": "the saddle", "ΔH_kJ_per_mol": 182, "log10_of_the_prefactor_of_exp(−ΔH/RT)_per_s": 2.4}}, "400 °C": {"log10_of_the_rate_per_s": {"ωB97M-V": -11.7, "PBE0-D3(BJ)": -11.1, "r²SCAN-D4": -10.6, "ωB97M(2)": -12.4, "CCSD(T)": -12.5}, "spread_across_methods_in_powers_of_ten": 1.9, "in_ωB97M-V": {"set_by": "the saddle", "ΔH_kJ_per_mol": 183, "log10_of_the_prefactor_of_exp(−ΔH/RT)_per_s": 2.5}}}, "species": [{"species": "SiMe3Cl", "name": "chlorotrimethylsilane", "formula": "C3H9ClSi", "spin": "singlet", "starts_relaxed": {"by the learned potential": 16, "by DFT, until clearly higher": 1}, "in_PBE0-D3(BJ)": {"bonds_to_the_centre": [{"ligand": "Me", "count": 3, "distances_Å": {"Si–C": 1.862}, "bond_order": 0.89, "relaxed_force_constant_N_per_m": 295, "ligand's_intrinsic_charge_e": -0.28}, {"ligand": "Cl", "count": 1, "distances_Å": {"Si–Cl": 2.082}, "bond_order": 0.85, "relaxed_force_constant_N_per_m": 248, "ligand's_intrinsic_charge_e": -0.37}], "angles_degrees": {"C–Si–C": [112], "C–Si–Cl": [107]}, "centre's_charge_e": {"intrinsic": 1.21, "Bader": 2.86}, "dipole_moment_D": 2.26, "highest_filled_level_eV": -8.34, "orbital_gap_eV": 8.03, "zero_point_energy_kJ_per_mol": 295.1, "entropy_at_298_K_J_per_mol_K": 362, "strongest_harmonic_infrared_bands_[cm⁻¹,km/mol]": [[482, 52], [641, 30], [770, 38], [866, 319], [1277, 99]], "atoms_Å": "Si 0.000 0.000 0.000; C 1.773 -0.125 0.554; H 2.286 0.829 0.408; H 1.833 -0.386 1.612; H 2.305 -0.889 -0.016; C -0.949 1.240 1.014; H -0.528 2.240 0.884; H -1.997 1.269 0.712; H -0.908 0.988 2.075; C -0.125 0.365 -1.821; H -1.167 0.388 -2.143; H 0.324 1.336 -2.047; H 0.395 -0.395 -2.407; Cl -0.879 -1.860 0.319"}}, {"species": "H2O", "name": "water", "formula": "H2O", "smiles": "O", "spin": "singlet"}, {"species": "SiMe2Cl(OH)", "name": "chloro(hydroxy)dimethylsilane", "formula": "C2H7ClOSi", "spin": "singlet", "starts_relaxed": {"by the learned potential": 24, "by DFT, until clearly higher": 1}, "in_PBE0-D3(BJ)": {"bonds_to_the_centre": [{"ligand": "Me", "count": 2, "distances_Å": {"Si–C": 1.855}, "bond_order": 0.86, "relaxed_force_constant_N_per_m": 300, "ligand's_intrinsic_charge_e": -0.3}, {"ligand": "Cl", "count": 1, "distances_Å": {"Si–Cl": 2.077}, "bond_order": 0.84, "relaxed_force_constant_N_per_m": 249, "ligand's_intrinsic_charge_e": -0.37}, {"ligand": "OH", "count": 1, "distances_Å": {"Si–O": 1.642}, "bond_order": 0.81, "relaxed_force_constant_N_per_m": 468, "ligand's_intrinsic_charge_e": -0.45}], "angles_degrees": {"C–Si–C": [114], "C–Si–Cl": [107, 109], "C–Si–O": [107, 112], "Cl–Si–O": [109]}, "centre's_charge_e": {"intrinsic": 1.4, "Bader": 2.98}, "dipole_moment_D": 1.7, "highest_filled_level_eV": -8.42, "orbital_gap_eV": 8.04, "zero_point_energy_kJ_per_mol": 236.1, "entropy_at_298_K_J_per_mol_K": 369, "strongest_harmonic_infrared_bands_[cm⁻¹,km/mol]": [[843, 90], [871, 279], [939, 86], [1282, 76], [3943, 88]], "atoms_Å": "Si 0.000 0.000 0.000; C 0.017 1.351 -1.272; H -0.706 1.136 -2.062; H 1.005 1.448 -1.726; H -0.239 2.311 -0.819; C -1.630 -0.218 0.842; H -1.945 0.710 1.322; H -2.394 -0.510 0.117; H -1.564 -0.996 1.604; Cl 1.428 0.506 1.421; O 0.394 -1.459 -0.641; H 1.275 -1.573 -0.995"}}, {"species": "CH4", "name": "methane", "formula": "CH4", "smiles": "C", "spin": "singlet"}], "run_times": ["search over shapes, conformers and spins, with the learned potential OrbMol-v2, 4 runs (3 to 14 atoms): 13 to 19 s each on 4 vCPUs (AMD EPYC).", "PBE0-D3(BJ) relaxations and vibrations, in the DFT code, 4 runs (3 to 14 atoms): 7 to 36 s each on 4 vCPUs (AMD EPYC).", "single points in four functionals, with PBE0's charges and bond orders, in the DFT code, 4 runs (3 to 14 atoms): 13 to 69 s each on 4 vCPUs (AMD EPYC).", "CCSD(T) in a triple-zeta basis, and MP2 in a quadruple-zeta one, in the DFT code, 3 runs (12 to 17 atoms): 26 to 83 s each on 16 vCPUs (AMD EPYC).", "CCSD(T) in a triple-zeta basis, and MP2 in a quadruple-zeta one, in the DFT code, 2 runs (3 to 5 atoms): 3 to 5 s each on 4 vCPUs (AMD EPYC).", "search for the saddle point, with the learned potential OrbMol-v2 (17 atoms): 289 s on 4 vCPUs (AMD EPYC).", "PBE0-D3(BJ) saddle search and vibrations, in the DFT code (17 atoms): 29 s on 8 vCPUs (AMD EPYC).", "single points in four functionals, with PBE0's charges and bond orders, in the DFT code (17 atoms): 45 s on 8 vCPUs (AMD EPYC)."]}